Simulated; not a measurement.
{"formula": "Ca2Pd3Bi5", "space_group": "Cmc2_1", "property": "orbital make-up of the electronic states", "method": {"name": "r²SCAN+rVV10, with Löwdin's projections of the states", "program": "our DFT code", "known_error": "In our tests on 61 crystals, our DFT code and VASP agreed within 0.05 eV on a centre and 1 point on a share nine times in ten, but another choice of orbitals often changes a share by 10 to 60% of itself, and typically moves a centre by 0.1 eV, or by 0.3 for an early metal's d and 0.7 for a metal's p."}, "notes": ["Our DFT code projects the states on free atoms' orbitals, made orthogonal by Löwdin's method, and our own script averages over energy, so counts and shares are approximate.", "A shell's centre is the mean energy of the middle 80% of its filled states, over all its element's atoms, and its marks are the means around their 10% and 90% points. Its count includes its share of the bonds, so a formally empty shell has one too.", "Energies are from the Fermi level, and states are counted down to −12 eV, or −17 for Bi 6s and Bi 6p. A shell may have gaps between its marks, so its centre is a mean and needn't be a level. Weight in a distant band can pull a mark far out, and the centre too.", "Densities of states are of both spins, and are converged to about 5%, except beside narrow peaks and in dips. Those at the Fermi level are averaged over about 0.1 eV, so beside a steep edge they take in its tail.", "The rest of the states lies in shells that aren't named, such as most elements' outer s, or in no orbital, as between the atoms. Most metals' empty p shells aren't projected on, so their neighbours' counts and shares take in part of that weight.", "The empty d shell of Ca is projected on for the shares, and not for the counts.", "The d shell of Ca is wide enough to take in part of the neighbours' states, so its weight at the Fermi level can be too high.", "These states are calculated without spin–orbit coupling, which would split Bi 6p."], "values": {"filled_shells": {"Pd 4d": {"electrons_per_atom": 9.4, "centre_eV": -3.28, "lower_mark_eV": -4.5, "upper_mark_eV": -1.9}, "Bi 6s": {"electrons_per_atom": 1.9, "centre_eV": -11.18, "lower_mark_eV": -12.6, "upper_mark_eV": -5.3}, "Bi 6p": {"electrons_per_atom": 3.5, "centre_eV": -3.21, "lower_mark_eV": -5.7, "upper_mark_eV": -0.7}}, "states_at_the_fermi_level_per_eV_per_atom": 0.36, "mean_states_per_eV_per_atom_in_ranges_from_the_fermi_level": {"−1.5 to 0 eV": 0.42, "−0.3 to 0 eV": 0.39, "0 to 0.3 eV": 0.42, "0 to 1.5 eV": 0.43}, "shares_at_the_fermi_level_percent": {"Bi 6p": 57, "Pd 4d": 16, "Ca 3d": 12, "Bi 6s": 6, "the rest": 9}, "states_at_the_fermi_level_per_eV_per_atom_of_its_element": {"Ca 3d": 0.21, "Pd 4d": 0.19, "Bi 6s": 0.045, "Bi 6p": 0.4}}, "structure": {"cell": {"a": 4.597, "b": 27.573, "c": 7.838}, "sites": [["Ca", "4a", 0, 0.0234, 0], ["Ca", "4a", 0, 0.33, 0.0336], ["Pd", "4a", 0, 0.1051, 0.7424], ["Pd", "4a", 0, 0.2709, 0.5335], ["Pd", "4a", 0, 0.451, 0.7848], ["Bi", "4a", 0, 0.0972, 0.3714], ["Bi", "4a", 0, 0.2047, 0.8193], ["Bi", "4a", 0, 0.2097, 0.2431], ["Bi", "4a", 0, 0.3814, 0.4996], ["Bi", "4a", 0, 0.4538, 0.1714]], "relaxed_in": "r²SCAN+rVV10", "starting_structure": "a calculated one from the Alexandria database"}, "ground_state": {"method": "r²SCAN+rVV10", "program": "our DFT code", "energy_above_hull_meV_per_atom": 49, "magnetic_order": "none"}, "notes_on_the_results": {"notes": ["Within 1.5 eV of the Fermi level the density of states, per eV and atom and averaged over about 0.1 eV, is highest (0.57) at −0.85 eV. Within 1.5 eV of the Fermi level it is lowest (0.29) at −0.55 eV."]}, "run_times": {"this_property": ["Our DFT code, r²SCAN+rVV10 single point with density of states, 2 runs (20 atoms, 320 k-points, 2,025-point k-mesh for the density of states): 15 to 16 min each on 16 vCPUs (Intel Xeon).", "Of these, the runs added for the analysis of the shells (methods run: r²SCAN+rVV10) used 4.1 vCPU-hours.", "Of these, the runs added for the analysis of the Fermi level (methods run: r²SCAN+rVV10) used 4.2 vCPU-hours.", "A calculation may also rest on runs that weren't added for it."]}}